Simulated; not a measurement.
{"formula": "BaAgI3", "space_group": "C2/m", "property": "spin–orbit splittings at the band edges", "method": {"name": "r²SCAN with spin–orbit coupling", "program": "dft", "known_error": "In our tests on 11 semiconductors with no atom heavier than tellurium, r²SCAN's split-off energies were typically 5% under the measured ones (in Carrier and Wei, arXiv:cond-mat/0403409), while its gaps are usually too narrow, and its spin splittings have had only one test against measurement (Sakano et al., arXiv:1205.3005)."}, "notes": ["The bands, and so the gap, were made self-consistent with spin–orbit coupling, with no atom moved.", "The crystal has an inversion, which with time reversal keeps every level twofold, so no band's spins are split.", "Coordinates of k are in the reciprocal axes of the conventional cell.", "The remaining notes are on the crystal's structure and ground state.", "r²SCAN+rVV10 puts Cu's and Ag's filled d levels too high, so such a compound's gap is typically 1 to 2 eV too narrow, and can close.", "With spin–orbit coupling a gap in r²SCAN+rVV10 is usually too narrow, so it needn't be nearer the real one than the gap without."], "caution": "Some of these results are doubtful; see the notes after them.", "structure": {"cell": {"a": 14.896, "b": 10.692, "c": 5.038, "beta": 89.18}, "sites": [["Ag", "4g", 0, 0.1924, 0], ["Ba", "4i", 0.2636, 0, 0.2295], ["I", "4i", 0.1048, 0, 0.7356], ["I", "8j", 0.1409, 0.3067, 0.268]], "relaxed_in": "r²SCAN+rVV10", "starting_structure": "a calculated one from the Alexandria database"}, "values": {"r²SCAN_gap_without_the_coupling_eV": 3.31, "r²SCAN_gap_with_the_coupling_eV": 3.12, "valence_top_at": "Γ", "conduction_bottom_at": "near k = (0.07, 0, 0.01)", "valence_spin_splitting_meV": 0, "valence_spin_splitting_coefficient_α_eV_Å": 0, "conduction_spin_splitting_meV": 0, "conduction_spin_splitting_coefficient_α_eV_Å": 0}, "ground_state": {"method": "r²SCAN+rVV10", "program": "dft", "energy_above_hull_meV_per_atom": 43, "magnetic_order": "none"}, "notes_on_the_results": {"notes": ["Without the coupling, the valence edge at Γ has three levels within 399 meV. With it, the second pair of levels there lies 268 meV lower than the first, and the third 682 meV lower. The closest fit to one threefold level has a split-off energy of 477 meV. That doesn't count as a value, since levels so far apart may be unrelated, and fit by chance.", "Without the coupling, the conduction edge isn't a threefold level that lies clear of the other bands, so it gets no split-off energy."]}, "run_times": {"this_property": ["r²SCAN single point, 2 runs (10 atoms): 14 s (30 k-points) and 36 s (96 k-points) on 4 vCPUs (Intel Xeon).", "r²SCAN single point with band energies (10 atoms, 30 k-points, bands at 67 k-points): 12 s on 16 vCPUs (Intel Xeon).", "r²SCAN single point with band energies (10 atoms, 30 k-points, bands at 5 k-points): 17 s on 4 vCPUs (Intel Xeon).", "r²SCAN+SOC single point with band energies (10 atoms, 30 k-points, with a search for the band edges over many further k-points): 12 s on 16 vCPUs (AMD EPYC).", "Together these used 11 vCPU-minutes."]}}